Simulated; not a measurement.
{"formula": "TaNiSe3", "space_group": "Ama2", "property": "electric field gradients and quadrupole couplings", "method": {"name": "r²SCAN+rVV10", "program": "our DFT code", "known_error": "In our tests on 74 crystals, 83 quadrupole couplings of various elements lay typically 10% from the measured ones, and within 25% four times in five, though small ones can be far off."}, "notes": ["The gradients are for atoms at rest. Vzz is the tensor's principal value of largest size. A coupling is the size of eQVzz/h, for the isotope's tabulated quadrupole moment Q (Stone, IAEA, INDC(NDS)-0833, 2021). A site's number counts its element's sites in the structure's order.", "Spin–orbit coupling is left out, which can move the gradients at and beside Ta. In our tests it moved some heavy elements' by next to nothing, and Bi's in Bi₂Se₃ by over half.", "The gradient at Ni is less sure than the known error says. In our repeats of gradients over 0.3 × 10²¹ V/m² that passed our other checks, our DFT code's and VASP's sizes differed by over a quarter at 17 of 48 sites of Ni and 12 of 44 of Ir, against 4% of all others."], "caution": "Some of these results are doubtful; see the notes after them.", "values": {"sites": {"Ni": {"Vzz_1e21_V_per_m2": -3.67, "asymmetry": 0.35, "Vzz_axis": "at 79° to its shortest bond (to Se)", "isotope": "61Ni", "quadrupole_coupling_size_MHz": 14.4, "highest_NQR_line_MHz": 7.34}, "Ta": {"Vzz_1e21_V_per_m2": 9.17, "asymmetry": 0.68, "isotope": "181Ta", "quadrupole_coupling_size_MHz": 703, "highest_NQR_line_MHz": 143}, "Se1": {"Vzz_1e21_V_per_m2": -8.16, "asymmetry": 0.74}, "Se2": {"Vzz_1e21_V_per_m2": -4.97, "asymmetry": 0.87}, "Se3": {"Vzz_1e21_V_per_m2": 15.4, "asymmetry": 0.84}}}, "structure": {"cell": {"a": 3.49, "b": 21.602, "c": 5.964}, "sites": [["Ni", "4b", 0.25, 0.1319, 0], ["Ta", "4b", 0.25, 0.3359, 0.1672], ["Se", "4b", 0.25, 0.122, 0.3912], ["Se", "4b", 0.25, 0.2327, 0.8649], ["Se", "4b", 0.25, 0.4312, 0.3978]], "relaxed_in": "r²SCAN+rVV10", "starting_structure": "a calculated one from the Alexandria database"}, "ground_state": {"method": "r²SCAN+rVV10", "program": "our DFT code", "energy_above_hull_meV_per_atom": 102, "magnetic_order": "none"}, "notes_on_the_results": {"notes": ["By Löwdin's projections, Ni's d orbitals hold 8.80 electrons, and dxy + dx²−y² − (dxz + dyz)/2 − dz² is −0.06, with z along the axis of Vzz. These counts move charge from anions to cations, so they compare only between sites with like neighbours, and to about 0.03 electron. A positive imbalance makes Vzz more positive, but uneven p orbitals, which aren't counted, often outweigh it.", "At Ta, Se1, Se2 and Se3, a coarser mesh of k-points may change the gradient by up to a quarter, or by 0.04 × 10²¹ V/m² where it is small.", "Where the asymmetry is near 1, Vzz's sign and axis say little."]}, "run_times": {"this_property": ["Our DFT code, r²SCAN+rVV10 single point with electric field gradients, 2 runs (10 atoms): 27 s (832 k-points) and 28 s (1,836 k-points) on 16 vCPUs (AMD EPYC).", "Our DFT code, r²SCAN+rVV10 single point (10 atoms, 378 k-points): 25 s on 16 vCPUs (AMD EPYC).", "Together these used 21 vCPU-minutes."]}}